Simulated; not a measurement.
{"material": "amorphous Hf₇₉Y₂₁ oxynitride with 46% N", "family": "amorphous high-κ oxides", "design": {"base": "Hf", "second": "Y", "second_percent": 21, "third": null, "third_percent": 0, "fourth": null, "fourth_percent": 0, "nitrogen": 46}, "nominal_atomic_percent": {"Hf": 31.09, "N": 27.89, "O": 32.75, "Y": 8.27}, "method": "One cell of this glass, which learned potentials quenched from the melt and DFT then relaxed. One cell's values scatter about the glass's. Springs kept the hot anions from pairing. So fast a quench leaves more disorder than a real glass has, and the composition may really crystallise or unmix. VASP then calculated the cells in r²SCAN+rVV10 at one k-point, without spin. A cell counts as relaxed if no force is over 0.15 eV/Å. A learned potential proposes how the ions follow a strain or a field, and directions in which it slides are pinned. That can leave one cell's modulus a fifth too high. The moduli are Voigt's averages, an upper bound. Neighbours are counted within 1.32 times the cation's usual distance to its three nearest anions, and their means are over the cations. The mean bond length averages each kind of bond's median. The formation energy is from the elements' crystals and molecules, whose runs had their own cutoff and k-meshes, with no correction. The electrons' responses are plain r²SCAN's. The spectrum is of independent electrons on a finer mesh, with the empty bands raised by HSE06's shift. Tauc's line is fitted where α is 30,000 to 200,000 per cm, and no gap is given where it ends well below the cells' lowest transitions. The index is at 633 nm, from ε∞ in a finite field, with that spectrum's dispersion.", "check_against_measurements": {"summary": "Against measurements on dense films and bulk glasses of oxides and oxynitrides, this method's mean error, and its root-mean-square error in a change, were: density 1% low and 5% (45 cases); Young's modulus 18% low and 21% (29 cases); index 1% high and 3% (34 cases); dielectric constant κ 3% low and 37% (76 cases); Tauc gap 13% low and 23% (31 cases, and 1 with no value). Over amorphous materials of all sorts, they were 1% high and 2% for 50 bond lengths, and 1% high and 13% for 53 coordination numbers. No formation energy or thermal conductivity was compared.", "properties": {"density": {"bar": "met", "least_change_taken_as_resolved": "12%"}, "Young's modulus": {"bar": "missed, with an error in a change of 21% (23% among films), against a bar of 11% and 64% for predicting no change", "least_change_taken_as_resolved": "26%"}, "refractive index": {"bar": "missed, with an error in a change of 4.1% among films, against a bar of 3.5% and 19% for predicting no change", "least_change_taken_as_resolved": "7%"}, "dielectric constant κ": {"bar": "missed, with an error in a change of 37% (45% among films), against a bar of 15% and 90% for predicting no change", "least_change_taken_as_resolved": "57%"}, "Tauc gap": {"bar": "missed, with an error in a change of 23%, against a bar of 9% and 39% for predicting no change", "least_change_taken_as_resolved": "26%"}, "mean bond length": {"bar": "missed, with an error in a change of 2.7% among films, against a bar of 2% and 22% for predicting no change", "least_change_taken_as_resolved": "4%"}, "mean coordination number": {"bar": "missed, with an error in a change of 13% (15% among films), against a bar of 10% and 69% for predicting no change", "least_change_taken_as_resolved": "17%"}}}, "atoms_in_the_cell": {"Hf": 32, "N": 28, "O": 34, "Y": 8}, "density_g_per_cm3": 9.115, "youngs_modulus_gpa": 169.706, "mean_coordination": 6.025, "mean_bond_length_angstrom": 2.18, "formation_energy_ev_per_atom": -2.845, "static_dielectric_constant": 24.356, "refractive_index": 2.416, "tauc_gap_ev": 3.17, "bulk_modulus_gpa": 156.51, "shear_modulus_gpa": 64.318, "electronic_dielectric_constant": 5.482, "hse06_gap_between_levels_at_gamma_ev": 3.103, "failures": [], "structure_from_the_learned_potential": {"cubic_cell_side_angstrom": 11.037, "positions_angstrom": {"Hf": [[6.212, 3.056, 7.803], [9.498, 4.739, 5.134], [7.135, 2.446, 4.709], [10.78, 0.119, 4.239], [2.277, 3.907, 0.055], [7.801, 10.593, 3.876], [2.77, 1.505, 8.335], [9.242, 8.103, 5.062], [6.065, 8.453, 6.696], [6.935, 7.764, 0.477], [7.715, 1.828, 1.567], [6.077, 7.76, 3.656], [0.345, 7.327, 7.118], [1.551, 9.735, 9.969], [3.581, 6.171, 6.44], [6.591, 5.471, 5.862], [4.179, 0.788, 4.672], [4.451, 3.862, 2.92], [7.607, 10.901, 9.877], [4.632, 8.957, 9.553], [5.257, 2.739, 10.785], [2.354, 8.998, 3.62], [1.308, 6.145, 4.207], [5.505, 10.654, 1.644], [10.822, 10.347, 7.287], [5.493, 0.304, 7.693], [10.677, 1.471, 10.207], [0.364, 4.592, 8.486], [8.61, 7.698, 8.698], [2.975, 9.262, 6.802], [5.452, 5.625, 9.219], [10.384, 2.858, 2.552]], "N": [[5.206, 6.927, 5.313], [5.899, 9.49, 0.022], [9.264, 0.832, 2.798], [7.207, 1.291, 8.331], [7.814, 3.74, 6.377], [7.281, 8.956, 5.07], [4.651, 2.04, 8.771], [4.215, 7.778, 7.758], [3.566, 10.525, 8.588], [1.528, 7.292, 2.547], [3.441, 2.322, 3.652], [0.703, 1.782, 3.521], [6.316, 1.007, 0.269], [6.463, 9.588, 8.4], [6.006, 3.414, 1.63], [8.053, 6.242, 4.484], [2.266, 7.679, 5.458], [6.326, 0.894, 3.277], [1.257, 8.996, 7.993], [10.656, 6.534, 5.343], [8.67, 3.407, 3.708], [10.076, 6.214, 8.66], [6.616, 3.96, 9.611], [10.984, 0.981, 6.129], [6.029, 6.605, 1.975], [9.547, 8.572, 7.153], [9.042, 0.78, 0.134], [5.068, 4.879, 7.308]], "O": [[8.86, 3.486, 1.047], [7.306, 6.512, 9.902], [8.499, 8.92, 10.436], [3.372, 2.21, 0.465], [6.917, 9.304, 2.361], [8.225, 0.855, 5.417], [8.897, 6.337, 1.006], [7.211, 6.858, 7.365], [2.742, 4.899, 4.943], [4.2, 8.334, 3.019], [1.721, 5.785, 7.575], [0.87, 5.273, 10.571], [0.595, 2.732, 0.797], [0.104, 4.478, 3.667], [3.051, 4.865, 1.763], [2.949, 1.62, 6.395], [3.744, 10.786, 2.681], [0.16, 8.641, 10.911], [0.812, 0.122, 0.287], [5.897, 4.191, 4.325], [9.577, 0.189, 8.671], [1.727, 3.117, 9.178], [4.898, 10.119, 6.091], [1.003, 0.484, 8.875], [3.02, 8.801, 10.917], [10.813, 3.855, 6.59], [9.443, 9.306, 3.381], [0.957, 10.223, 2.769], [2.644, 10.428, 5.077], [5.584, 1.709, 6.016], [4.02, 4.6, 10.265], [5.01, 7.13, 10.533], [9.966, 3.159, 9.189], [0.003, 9.398, 5.358]], "Y": [[2.105, 1.08, 1.975], [7.601, 5.03, 2.419], [3.731, 7.001, 1.318], [9.239, 1.984, 7.197], [10.064, 10.101, 1.273], [8.638, 4.713, 10.246], [1.52, 2.819, 5.226], [0.021, 6.781, 0.837]]}}, "structure_relaxed_by_dft": {"cubic_cell_side_angstrom": 11.026, "positions_angstrom": {"Hf": [[6.181, 3.069, 7.795], [9.505, 4.728, 5.106], [7.109, 2.452, 4.718], [10.769, 0.102, 4.241], [2.284, 3.895, 0.053], [7.79, 10.58, 3.883], [2.752, 1.505, 8.338], [9.232, 8.079, 5.053], [6.067, 8.44, 6.705], [6.937, 7.786, 0.472], [7.732, 1.843, 1.579], [6.074, 7.763, 3.645], [0.356, 7.329, 7.081], [1.561, 9.725, 9.951], [3.593, 6.152, 6.443], [6.597, 5.479, 5.852], [4.188, 0.758, 4.671], [4.409, 3.859, 2.975], [7.619, 10.912, 9.87], [4.616, 8.951, 9.552], [5.262, 2.742, 10.8], [2.359, 8.998, 3.579], [1.332, 6.128, 4.178], [5.491, 10.652, 1.632], [10.794, 10.347, 7.299], [5.487, 0.314, 7.685], [10.675, 1.471, 10.195], [0.369, 4.598, 8.481], [8.619, 7.691, 8.713], [2.957, 9.247, 6.777], [5.443, 5.646, 9.217], [10.384, 2.863, 2.544]], "N": [[5.202, 6.921, 5.301], [5.912, 9.515, 0.012], [9.262, 0.81, 2.789], [7.2, 1.292, 8.319], [7.804, 3.735, 6.362], [7.271, 8.938, 5.059], [4.639, 2.035, 8.767], [4.208, 7.764, 7.76], [3.543, 10.511, 8.597], [1.534, 7.295, 2.534], [3.412, 2.294, 3.663], [0.697, 1.771, 3.528], [6.344, 1.024, 0.267], [6.448, 9.588, 8.399], [5.973, 3.413, 1.666], [8.049, 6.226, 4.464], [2.262, 7.671, 5.446], [6.304, 0.893, 3.284], [1.25, 8.996, 7.97], [10.658, 6.518, 5.311], [8.656, 3.385, 3.691], [10.068, 6.204, 8.655], [6.59, 3.976, 9.611], [10.981, 0.987, 6.137], [6.028, 6.605, 1.963], [9.527, 8.553, 7.144], [9.054, 0.784, 0.156], [5.066, 4.876, 7.299]], "O": [[8.854, 3.498, 1.04], [7.305, 6.517, 9.891], [8.507, 8.922, 10.448], [3.368, 2.187, 0.448], [6.905, 9.324, 2.35], [8.211, 0.845, 5.412], [8.876, 6.346, 1.006], [7.214, 6.848, 7.356], [2.776, 4.883, 4.912], [4.201, 8.319, 2.999], [1.714, 5.778, 7.545], [0.88, 5.265, 10.558], [0.593, 2.725, 0.802], [0.102, 4.471, 3.647], [3.024, 4.841, 1.788], [2.981, 1.584, 6.404], [3.73, 10.758, 2.679], [0.169, 8.621, 10.873], [0.825, 0.116, 0.271], [5.888, 4.181, 4.341], [9.551, 0.199, 8.69], [1.723, 3.115, 9.171], [4.884, 10.109, 6.089], [0.983, 0.478, 8.855], [3.018, 8.78, 10.919], [10.788, 3.849, 6.588], [9.439, 9.301, 3.395], [0.949, 10.215, 2.754], [2.626, 10.411, 5.053], [5.578, 1.719, 6.015], [4.008, 4.642, 10.28], [5.035, 7.154, 10.534], [9.963, 3.16, 9.183], [11.016, 9.374, 5.381]], "Y": [[2.097, 1.075, 1.968], [7.57, 5.027, 2.413], [3.738, 6.965, 1.297], [9.222, 1.998, 7.2], [10.065, 10.076, 1.266], [8.627, 4.708, 10.221], [1.523, 2.797, 5.241], [0.016, 6.766, 0.826]]}}, "run_times": ["melt and quench on the learned potential PET-MAD-S 1.6 (with VASP's single points, to correct its pressure), 6 runs (99 to 104 atoms): 7,250 to 8,105 s each on 4 vCPUs (AMD EPYC).", "r²SCAN+rVV10 relaxation in VASP, 6 runs (99 to 104 atoms): 667 to 1,182 s each on 16 vCPUs (AMD EPYC, Intel Xeon).", "r²SCAN response to a field in VASP, 4 runs (99 to 104 atoms): 2,129 to 3,837 s each on 16 vCPUs (AMD EPYC).", "r²SCAN+rVV10 force constants in VASP, 4 runs (99 to 104 atoms): 770 to 1,781 s each on 16 vCPUs (AMD EPYC).", "r²SCAN+rVV10 elastic constants in VASP, 6 runs (99 to 104 atoms): 1,049 to 2,178 s each on 16 vCPUs (AMD EPYC, Intel Xeon).", "HSE06 levels in VASP, 4 runs (99 to 104 atoms): 260 to 481 s each on 16 vCPUs (AMD EPYC, Intel Xeon).", "r²SCAN optical spectrum in VASP, 4 runs (99 to 104 atoms): 528 to 1,149 s each on 16 vCPUs (AMD EPYC, Intel Xeon)."]}